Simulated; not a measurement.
{"formula": "ZnSnO3", "space_group": "R-3", "property": "point defect", "of": {"defect": "interstitial O"}, "method": {"name": "HSE06 supercell at one k-point, with the atoms held where r²SCAN left them after a search in PBEsol, and corrected for its size", "program": "VASP 6.6.1, with our DFT code for the band gap and the permittivities, and pydefect 0.10.1 for the correction", "known_error": "This sort of defect wasn't checked systematically, but donors' levels deeper than 0.1 eV were 0.3 eV from measured ones on average, and anion vacancies' 0.5 eV."}, "notes": ["Charges from +2 to −2 were calculated, in a supercell of 80 atoms whose images lie 10.6 Å apart. There, at one mean-value k-point, away from Γ, VASP relaxed 20 defect structures with PBEsol, and then, with r²SCAN, the best at each charge that the defect held. A relaxation stops, often at its first step in the second functional, once it is predicted to gain under 4 meV more in the first or 8 meV in the second, and that gain is counted. One that runs out of steps may have up to 50 meV left. The size correction (after Kumagai and Oba) uses a static permittivity of 11.8 to 17.7 by axis.", "Each charge's spin was chosen at a k-point that splits degenerate levels, and in PBEsol unless another came close there, so a higher one may be the true one. Only its likeliest places were calculated, so a lower one may have been missed. Only the nearest neighbours are listed, so longer bonds may be left out.", "The remaining notes are on the crystal's structure and ground state.", "A real form can lie above another if it is made at high pressure or temperature. DFT can also misrank two forms, as r²SCAN puts rutile above anatase, and hcp Co above bcc.", "The gap of an oxide of Zn, Cd, In or tetravalent Sn in r²SCAN is often half the real one."], "caution": "Some of these results are doubtful; see the notes after them.", "structure": {"cell": {"a": 5.3, "c": 14.058}, "sites": [["Zn", "6c", 0, 0, 0.1351], ["Sn", "6c", 0, 0, 0.3503], ["O", "18f", 0.0074, 0.3061, 0.2519]], "relaxed_in": "r²SCAN", "starting_structure": "a calculated one from the Materials Project"}, "values": {"host_band_gap_eV": 3.35, "stable_charges": [2, 1, 0, -2], "transition_levels": [{"charges": "+2/+1", "above_valence_band_eV": 0.85, "below_conduction_band_eV": 2.5}, {"charges": "+1/0", "above_valence_band_eV": 1.09, "below_conduction_band_eV": 2.27}, {"charges": "0/-2", "above_valence_band_eV": 2.99, "below_conduction_band_eV": 0.36}]}, "ground_state": {"method": "r²SCAN", "program": "our DFT code", "energy_above_hull_meV_per_atom": 55, "magnetic_order": "none"}, "notes_on_the_results": {"notes": ["VASP then ran HSE06 on five of the defect's structures and on the perfect cell, with the atoms held. Those are the states that were stable in r²SCAN or might become so, and the hybrid hasn't tested any other charge. The valence-band top is the perfect cell's highest level, moved by r²SCAN's step from its k-point to the true top, and the gap of 3.4 eV is HSE06's by our DFT code. These values leave out spin–orbit coupling, which hardly changes the ground state's gap.", "As the Fermi level rises through the gap, the defect's charge goes from +2 to +1, then 0, then −2. (+2/+1) lies 0.85 eV above the valence-band top and 2.50 eV below the conduction-band bottom. (+1/0) lies 1.09 eV above the valence-band top and 2.27 eV below the conduction-band bottom. (0/−2) lies 2.99 eV above the valence-band top and 0.36 eV below the conduction-band bottom. It takes more than one electron at once (negative U), and there the charge −1 lies 0.45 eV higher.", "Counting from the valence-band top, the study from r²SCAN's energies, in the same gap, has (+2/+1) at 0.59 eV; (+1/0) at 1.23 eV; (0/−2) at 2.91 eV.", "At a charge of −2, it has 2 Zn at 2.02 to 2.15 Å, 2 Sn at 2.02 to 2.12 Å and 2 O at 2.38 to 2.45 Å, and one O atom has moved 1.3 Å away from it. At a charge of 0, it has 1 O at 1.53 Å, and one O atom has moved 0.7 Å away from it. At a charge of +1, with one unpaired electron and 81% of the atoms' spin on two O, it has 1 O at 1.39 Å, and one O atom has moved 0.7 Å away from it. At a charge of +2, it has 2 O at 1.45 to 1.49 Å.", "At a charge of +1, HSE06 leaves a force of 1.9 eV/Å, net of any in the perfect cell, on an atom, so that state might gain up to some tenths of an eV by relaxing.", "HSE06 often makes so wide a gap too narrow, by a few tenths of an eV or, in the widest, by over 2 eV, so levels may lie further from one edge or both than is given, and one just inside the true gap may be missed.", "The remaining notes are on the crystal's structure and ground state.", "Another structure of this formula, one from the Materials Project in space group R3c, lies 23 meV per atom below the crystal."]}, "run_times": {"this_property": ["Our DFT code, r²SCAN single point (10 atoms, 98 k-points): 5 s on 4 vCPUs (AMD EPYC).", "Our DFT code, HSE06 single point with band energies (10 atoms, 98 k-points, bands at 1 k-point): 27 s on 16 vCPUs (AMD EPYC).", "Our DFT code, r²SCAN single point with band energies (10 atoms, 196 k-points, bands at 4 k-points): 8 s on 4 vCPUs (AMD EPYC).", "Our DFT code, r²SCAN DFPT Γ-point phonons, permittivity and Born charges with their ground state (10 atoms, 5×5×5 k-mesh, further k-points of its own for the field's response): 19 s on 16 vCPUs (AMD EPYC).", "pydefect, finite-size charge corrections, 21 runs: 2 to 3 s each on 4 vCPUs, summing to 51 s.", "Its runs, timed or not, include those on the perfect crystal, and the semilocal search for the defect's structures."]}}